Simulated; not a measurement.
{"formula": "AgOCN", "space_group": "P2_1/m", "property": "electric field gradients and quadrupole couplings", "method": {"name": "r²SCAN+rVV10", "program": "dft", "known_error": "In our tests on 74 crystals, 83 quadrupole couplings of various elements lay typically 10% from the measured ones, and within 25% four times in five, though small ones can be far off."}, "notes": ["The gradients are for atoms at rest. Vzz is the tensor's principal value of largest size. A coupling is the size of eQVzz/h, for the isotope's tabulated quadrupole moment Q (Stone, IAEA, INDC(NDS)-0833, 2021).", "The remaining notes are on the crystal's structure and ground state.", "r²SCAN+rVV10 puts Cu's and Ag's filled d levels too high, so such a compound's gap is typically 0.6 to 1.1 eV too narrow, and can close."], "caution": "Some of these results are doubtful; see the notes after them.", "structure": {"cell": {"a": 3.275, "b": 6.113, "c": 5.605, "beta": 86.42}, "sites": [["Ag", "2a", 0, 0, 0], ["C", "2e", 0.3187, 0.25, 0.4239], ["O", "2e", 0.4404, 0.25, 0.6192], ["N", "2e", 0.2046, 0.25, 0.2248]], "relaxed_in": "r²SCAN+rVV10", "starting_structure": "a measured one from the Crystallography Open Database"}, "values": {"sites": {"Ag": {"Vzz_1e21_V_per_m2": -19.6, "asymmetry": 0.21}, "C": {"Vzz_1e21_V_per_m2": -3.32, "asymmetry": 0.32}, "O": {"Vzz_1e21_V_per_m2": 8.71, "asymmetry": 0.26, "isotope": "17O", "quadrupole_coupling_size_MHz": 5.39, "highest_NQR_line_MHz": 1.6}, "N": {"Vzz_1e21_V_per_m2": -1.95, "asymmetry": 1.0, "isotope": "14N", "quadrupole_coupling_size_MHz": 0.963, "highest_NQR_line_MHz": 0.963}}}, "ground_state": {"method": "r²SCAN+rVV10", "program": "dft", "energy_above_hull_meV_per_atom": 241, "magnetic_order": "none"}, "notes_on_the_results": {"notes": ["By Löwdin's projections, N's p orbital along the axis of Vzz holds 1.42 electrons, and the two across it 1.39 each on average. These counts move charge from anions to cations, so they compare only between sites with like neighbours, and to about 0.03 electron. So small an imbalance says little about the gradient.", "Where the asymmetry is near 1, Vzz's sign and axis say little.", "The remaining notes are on the crystal's structure and ground state.", "Its volume ends 6% smaller than in the measured structure from which it began. The calculation leaves out thermal and zero-point expansion.", "Learned potentials relaxed some other structures of this formula and put them higher, and DFT didn't calculate them, so one may still be lower."]}, "run_times": {"this_property": ["r²SCAN+rVV10 single point with electric field gradients (8 atoms, 330 k-points): 9 s on 4 vCPUs (AMD EPYC).", "r²SCAN+rVV10 single point (8 atoms, 330 k-points): 11 s on 4 vCPUs (AMD EPYC).", "Together these used 80 vCPU-seconds."]}}